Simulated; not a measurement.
{"formula": "Ca5MnO6", "space_group": "C2/m", "property": "refractive index and optical absorption", "method": {"name": "r²SCAN+U by independent particles, moved to HSE06's gap, without excitons, local fields, phonons or spin–orbit coupling", "program": "dft", "known_error": "We have no test on magnets, and in our tests on 54 other crystals with direct gaps over 1.2 eV, it missed the refractive index measured below the gap by 3% on average."}, "notes": ["In a magnet one shift for all transitions is crude, and those within an ion's own shell, which colour many such crystals, are missing.", "The onsets share the error of HSE06's gap. We have no test on such salts of divalent manganese, and in our tests on ten ionic halides without moments, to which it gave 4 to 6 eV, HSE06 was 1.1 to 2.6 eV narrower than the measured band gap.", "The remaining notes are on the crystal's structure and ground state.", "In our tests on oxides of divalent Mn or Ni, the gap in r²SCAN with a U was mostly too narrow, by up to 1.8 eV.", "r²SCAN+U can choose the wrong magnetic order, or give one to a crystal that really has none."], "caution": "The crystal's structure or ground state is in some doubt; see the notes after the results.", "values": {"refractive_index_at_long_wavelengths": 1.86, "electronic_permittivity": 3.46, "refractive_index_at_589_nm": 1.89, "birefringence_at_long_wavelengths": 0.001, "birefringence_at_589_nm": 0.001, "abbe_number": 40, "onset_of_direct_absorption_at_1_per_μm_eV": 5.43, "onset_above_band_gap_eV": 0.98, "onset_of_direct_absorption_at_10_per_μm_eV": 5.88, "direct_absorption_at_589_nm_per_μm": 0, "efficiency_of_an_ideal_solar_cell_0.5_μm_thick_by_direct_absorption_percent": 0.0}, "structure": {"cell": {"a": 5.801, "b": 10.053, "c": 5.796, "beta": 109.44}, "sites": [["Ca", "2a", 0, 0, 0], ["Ca", "4g", 0, 0.3353, 0], ["Ca", "4h", 0, 0.167, 0.5], ["Mn", "2d", 0, 0.5, 0.5], ["O", "4i", 0.2557, 0, 0.745], ["O", "8j", 0.2459, 0.3367, 0.7474]], "relaxed_in": "r²SCAN+U (U = 1.7 eV on Mn)", "starting_structure": "a calculated one from the Alexandria database"}, "ground_state": {"method": "r²SCAN+U", "program": "dft", "energy_above_hull_meV_per_atom": 15, "magnetic_order": "antiferromagnetic", "kind_of_order_is_decided_in_this_method": false}, "notes_on_the_results": {"notes": ["Every transition is moved up by 0.96 eV, which makes the least direct gap 4.48 eV, as in HSE06. The band gap in HSE06 is 4.45 eV, and without phonons nothing is absorbed between the two.", "The transition across r²SCAN+U's least direct gap is forbidden or nearly so: its Kane energy 2|p|²/m is under 0.01 eV. The first transition at that point whose mean Kane energy is 1 eV or more lies 1.34 eV higher.", "Direct absorption that is under 1 per μm, but can still matter in a thick piece, begins at the least direct gap of 4.48 eV.", "Some polarisation reaches 1 per μm at 5.25 eV, and at 5.54 eV all of them do, a spread of 0.29 eV. The first polarisation lies at 7° from c and the last perpendicular to the bc plane, 84° apart.", "Up to 11 eV, the mean ε₂, smoothed by 0.1 eV, has a peak of 4.2 at 8.2 eV.", "The remaining notes are on the crystal's structure and ground state.", "The magnetic order is undecided, since the lowest states are too close to rank with confidence.", "The gap depends on the order: in r²SCAN+U and on the same k-points, another state, with a net moment of 5.0 μB per formula unit, has a gap that is 0.36 eV narrower."]}, "run_times": {"this_property": ["HSE06 single point with band energies (24 atoms, 24 k-points, bands at 3 k-points, spin-polarised): 65 s on 16 vCPUs (AMD EPYC).", "r²SCAN+U single point with independent-particle optics (24 atoms, 147 k-points, 231 bands, k·p interpolation between the k-points, spin-polarised): 2.4 min on 16 vCPUs (AMD EPYC).", "r²SCAN+U single point with independent-particle optics (24 atoms, 147 k-points, 1 k-point for the optics, 101 empty bands, spin-polarised): 59 s on 16 vCPUs (AMD EPYC).", "Together these used 71 vCPU-minutes."]}}